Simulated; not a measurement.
{"formula": "Sr2CuO3", "space_group": "Immm", "property": "a calculation that gave no result", "of": {"calculation": "a search for hops in a learned potential", "settings": {"ion": "Sr", "by": "interstitial"}}, "method": {"name": "a search for hops in a learned potential, for the crystal as relaxed in r²SCAN", "program": "UPET 0.3.1, and the DFT code"}, "notes": ["The remaining notes are on the crystal's structure and ground state.", "r²SCAN can choose the wrong magnetic order, or give one to a crystal that really has none."], "caution": "The crystal's structure or ground state is in some doubt; see the notes after the results.", "structure": {"cell": {"a": 3.51, "b": 3.915, "c": 12.64}, "sites": [["Sr", "4i", 0, 0, 0.3528], ["Cu", "2a", 0, 0, 0], ["O", "2d", 0.5, 0, 0.5], ["O", "4i", 0, 0, 0.1544]], "relaxed_in": "r²SCAN", "starting_structure": "a measured one from the Crystallography Open Database"}, "ground_state": {"method": "r²SCAN", "program": "dft", "energy_above_hull_meV_per_atom": 0, "magnetic_order": "antiferromagnetic"}, "notes_on_the_results": {"notes": ["No barrier is given for interstitial Sr, since the search in the learned potential failed to reach the saddle of a hop that may decide the barrier. So DFT had no sound path to calculate. The search ran in the learned potential PET-OMat, in a supercell of 96 atoms that repeats every 10.5 Å, with the crystal's lattice held. The interstitial and its saddles were then relaxed again in a cell of 288 atoms (15.7 Å), whose energies are given. The potential has no notion of charge. The interstitial is at (0.50, 0.00, 0.00), with 2 Cu at 2.48 Å and 8 O at 2.63 Å. Energies are counted from the interstitial's lowest form. The lowest hops are one of 3.51 Å along a, with its saddle at 0.94 eV (1.17 in the smaller cell); one in which 2 atoms move together, by 2.70 and 2.70 Å, at 1.21 eV (1.49 in the smaller cell); one of 3.92 Å along b, at 1.81 eV. Of 9 candidate hops, 4 were followed to a saddle, and 1 of those proved to be several hops in a row. As the potential relaxes them, without DFT, the hops that it followed to a saddle cross the crystal along a at 0.94 eV, which fails a check and may be far off. That figure doesn't count as a value. Halfway along, and roughly relaxed by the potential in the smaller cell, one hop whose saddle wasn't reached lies at 0.89 eV. The search broke down there, so that is no result. Its band had its highest image at 19.31 eV when given up, which is no result either. Every barrier, place, length and energy here, but the perfect crystal's, comes from structures that the learned potential relaxed and DFT didn't. Fixed settings of the search for hops, unless a run says otherwise: BFGS relaxes the defect's forms to 0.015 eV/Å or for 150 steps, whichever comes first. A band starts with 5 to 9 images between its ends, and has springs of 1 eV/Å² and the improved tangent. FIRE moves it to 0.3 eV/Å or for 25 steps, and then, with its top image climbing and looser limits for the others, to 0.04 eV/Å or for 80 steps. A band that passes a resting place is split there. A top image that hasn't settled is then moved on its own, by BFGS. A hop is given up if its ends relax to other places, if over 0.12 eV/Å is left on its top image, or if an atom jumps over 2.2 Å between images. In a larger cell BFGS relaxes each form and saddle to 0.01 eV/Å or for 110 steps, with a saddle kept from moving along its band. Any band still running 120 minutes into the search is stopped, and so is any relaxation at 180 minutes. Within one search, any second potential only recalculates the energies, with no atom moved, and its figures aren't given here.", "The remaining notes are on the crystal's structure and ground state.", "Without a U, the gap in r²SCAN of a compound with moments on an open d shell can be several times too narrow."]}, "run_times": {"this_calculation": ["The learned potential PET-OMat, relaxations and nudged elastic bands for an interstitial's hops (97 atoms, at least 4 paths, minima and saddles relaxed again with 289 atoms): 48 min on 16 vCPUs (AMD EPYC)."]}}